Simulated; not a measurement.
{"formula": "Na2ZnS2", "space_group": "P2_1/c", "property": "band gap", "method": {"name": "HSE06, without phonons or spin–orbit coupling, but for the values that name the coupling", "program": "dft", "known_error": "In our tests on 150 semiconductors to which it gave 1 to 4 eV, HSE06 missed the measured gap by 0.3 eV on average, and was up to about 1 eV too narrow in ionic ones."}, "structure": {"cell": {"a": 8.817, "b": 7.032, "c": 6.821, "beta": 93.89}, "sites": [["Na", "4e", 0.0508, 0.2365, 0.0114], ["Na", "4e", 0.3232, 0.6718, 0.9516], ["Zn", "4e", 0.3718, 0.0954, 0.8457], ["S", "4e", 0.146, 0.543, 0.2477], ["S", "4e", 0.4123, 0.1116, 0.1956]], "relaxed_in": "r²SCAN", "starting_structure": "a calculated one from the Alexandria database"}, "values": {"band_gap_eV": 3.47, "gap_type": "direct", "valence_top_at": "Γ", "conduction_bottom_at": "Γ", "least_direct_gap_eV": 3.47, "band_gap_with_spin_orbit_eV": 3.46}, "ground_state": {"method": "r²SCAN", "program": "dft", "energy_above_hull_meV_per_atom": 5, "band_gap_eV": 2.96, "magnetic_order": "none"}, "notes_on_the_results": {"notes": ["The gap with spin–orbit coupling is HSE06's, less the 0.01 eV that the coupling takes from the gap in r²SCAN on this structure."]}, "run_times": {"this_property": ["HSE06 single point with band energies (20 atoms, 24 k-points, bands at 4 k-points): 13 s on 16 vCPUs (AMD EPYC).", "r²SCAN+SOC single point with band energies (20 atoms, 24 k-points, with a search for the band edges over many further k-points): 8 s on 16 vCPUs (AMD EPYC).", "Together these used 5.6 vCPU-minutes.", "Of these, the runs added for a study of the band edges with spin–orbit coupling (methods run: r²SCAN+SOC) used 2.1 vCPU-minutes.", "A calculation may also rest on runs that weren't added for it."]}}